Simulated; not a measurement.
{"formula": "K2TcI2Br4", "space_group": "C2/m", "property": "band gap", "method": {"name": "HSE06, without phonons or spin–orbit coupling", "program": "dft", "known_error": "In our one test on a magnet of a 4d or 5d metal HSE06's gap was about 2 eV wider than the measured one, and in 44 magnetic insulators of 3d metals it missed by 0.7 eV on average."}, "notes": ["Whether the gap is direct is judged in the zone of the magnetic cell, which is twice as large as the crystal's primitive cell and folds its bands.", "Spin–orbit coupling, which is left out, may change this gap.", "The remaining notes are on the crystal's structure and ground state.", "r²SCAN+rVV10 can choose the wrong magnetic order, or give one to a crystal that really has none."], "structure": {"cell": {"a": 13.023, "b": 7.387, "c": 7.544, "beta": 124.51}, "sites": [["K", "4i", 0.25, 0, 0.7836], ["Tc", "2a", 0, 0, 0], ["I", "4i", 0.2504, 0, 0.3169], ["Br", "8j", 0.0328, 0.2404, 0.7993]], "relaxed_in": "r²SCAN+rVV10", "starting_structure": "a calculated one from the Alexandria database"}, "values": {"band_gap_eV": 2.36, "gap_type": "direct", "least_direct_gap_eV": 2.36, "band_gap_with_spin_orbit_eV": null}, "ground_state": {"method": "r²SCAN+rVV10", "program": "dft", "energy_above_hull_meV_per_atom": 10, "band_gap_eV": 1.7, "band_gap_with_spin_orbit_eV": 1.5, "magnetic_order": "antiferromagnetic"}, "notes_on_the_results": {"notes": ["HSE06 with spin–orbit coupling isn't set up here for magnets. The change that the coupling makes in r²SCAN+rVV10 would leave a gap of 2.16 eV, but what it does to this partly filled shell there needn't hold in HSE06."]}, "run_times": {"this_property": ["HSE06 single point with band energies (18 atoms, 18 k-points, bands at 8 k-points, spin-polarised): 42 s on 32 vCPUs (Intel Xeon)."]}}